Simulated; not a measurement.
{"molecule": "Zr(O)H2", "what": "The cross section and rate for the ionisation of dihydridooxozirconium by electrons, with its polarisability, in the gas", "formula": "H2OZr", "about": "Each species is calculated as one molecule in vacuum, in its lowest form found. Molecules are chosen to fill series, and some have never been made.", "series": ["The ions of M(O)H2, in the gas", "The ions of Zr(O)X2, in the gas", "The ions of Zr(O)Hₙ, in the gas"], "method": {"structure": "The lowest form found of the neutral, a singlet, from starts that the learned potential OrbMol-v2 proposed. It was relaxed in ωB97X-D3(BJ), in PySCF.", "cross_section": "The binary-encounter-Bethe (BEB) model of Kim and Rudd (Phys. Rev. A 50, 3954), a formula with no fitted constant, on the binding and kinetic energies of Hartree–Fock orbitals from PySCF 2.15.1. Those are in def2-TZVP. The level with the largest share (100%) of the orbital that ωB97X-D3(BJ)'s ion lacks is moved to ωB97M-V's vertical ionisation energy, as is any that lies above that, and the others keep Hartree–Fock's energies, which are often too deep. The rates depend strongly on those levels, so they're rougher than the peak. It's the total over all the ions that a collision gives, but leaves out excitation followed by autoionisation. Orbitals of like energies are listed together. Atoms beyond Ne have that basis uncontracted, and SBKJC core potentials, after Huo and Kim (Chem. Phys. Lett. 319, 576). Ionisation from those cores is left out.", "on_G₀W₀'s_levels": "The same sum, on ωB97X-D3(BJ)'s orbitals in that basis, with their binding energies from PySCF's G₀W₀ (density-fitted, by analytic continuation), and with no level moved. Each estimates a band of the photoelectron spectrum, without spin–orbit coupling, though beyond about 20 eV a real band often breaks up into satellites. Levels that DFT puts deeper than 40 eV only keep DFT's energies, and are marked so. A level's make-up is Löwdin's, in the free atoms' orbitals.", "dipole_and_polarisability": "ωB97M-V without its VV10 term, in PySCF, with all electrons in x2c-TZVPPall and diffuse functions. The polarisability is the electronic part alone, from the dipole in small static fields."}, "checks_against_measurements": ["On 1 measured peak cross section of a transition metal's compound, BEB on Hartree–Fock's levels is off by 0.30 Å² (2.0%), but that is too few to judge. BEB on G₀W₀'s levels is off by 9.7%.", "The rates, and the cross sections away from the peak, aren't checked.", "On 23 measured first photoelectron bands of transition metals' compounds (mostly closed shells), G₀W₀ is off by a mean of 0.25 eV (2.6%) and at most 0.7 eV, which passes the limit of 5% that was set beforehand. Their deeper levels aren't checked.", "On 16 measured polarisabilities (of hydrides, halides, three metallocenes and OsO4), ωB97M-V is off by a mean of 0.31 Å³ (3.6%), which passes the limit of 6% that was set beforehand, as do its trends. It had no case like this one, so this counts as unchecked."], "vertical_ionisation_energy_eV": {"ωB97M-V": 10.32, "PBE0-D3(BJ)": 10.02, "r²SCAN-D4": 9.86, "B2GP-PLYP-D3(BJ)": 10.05, "CCSD(T)": 10.16}, "Hartree–Fock_orbitals_[binding_eV,kinetic_eV,electrons]": [[10.9, 20.8, 2, "moved to the ionisation energy"], [11.5, 16.9, 2], [12.9, 50.9, 4], [13.1, 62.0, 2], [31.0, 80.2, 2], [41.9, 41.2, 4], [43.7, 42.4, 2], [69.4, 27.6, 2], [558.5, 794.6, 2]], "BEB_cross_section_Å²": {"12 eV": 0.324, "15 eV": 1.47, "20 eV": 3.25, "30 eV": 5.26, "50 eV": 6.67, "70 eV": 6.96, "100 eV": 6.76, "200 eV": 5.41, "500 eV": 3.21, "1000 eV": 1.96}, "its_peak": {"eV": 72, "Å²": 6.97}, "BEB_rate_coefficient_for_Maxwellian_electrons_m³_per_s": {"kT = 2 eV": {"value": 2.1e-16, "with_the_methods'_highest_and_lowest_ionisation_energies": [2.1e-16, 2.5e-16]}, "kT = 3 eV": {"value": 1.8e-15, "with_the_methods'_highest_and_lowest_ionisation_energies": [1.8e-15, 2e-15]}, "kT = 5 eV": {"value": 1.1e-14, "with_the_methods'_highest_and_lowest_ionisation_energies": [1.1e-14, 1.2e-14]}, "kT = 10 eV": {"value": 5.4e-14, "with_the_methods'_highest_and_lowest_ionisation_energies": [5.4e-14, 5.7e-14]}}, "on_G₀W₀'s_levels": {"G₀W₀_levels_[binding_eV,kinetic_eV,electrons,make-up]": [[10.2, 22.3, 2, "65% H 1s, 21% Zr 4d"], [10.8, 18.3, 2, "59% H 1s, 21% Zr 5s"], [11.7, 62.7, 2, "72% O 2p"], [11.9, 51.8, 4, "70% O 2p, 25% Zr 4d"], [26.2, 82.8, 2, "77% O 2s"], [37.6, 41.0, 4, "98% Zr 4p"], [38.3, 41.5, 2, "87% Zr 4p"], [61.1, 27.7, 2, "97% Zr 4s", "DFT's"], [522.3, 793.9, 2, "100% O 1s", "DFT's"]], "BEB_cross_section_Å²": {"12 eV": 0.48, "15 eV": 1.92, "20 eV": 3.82, "30 eV": 5.94, "50 eV": 7.47, "70 eV": 7.77, "100 eV": 7.52, "200 eV": 5.98, "500 eV": 3.54, "1000 eV": 2.15}, "its_peak": {"eV": 71, "Å²": 7.77}, "BEB_rate_coefficient_for_Maxwellian_electrons_m³_per_s": {"kT = 2 eV": 2.8e-16, "kT = 3 eV": 2.3e-15, "kT = 5 eV": 1.4e-14, "kT = 10 eV": 6.3e-14}, "agreement": "Its first level, at 10.20 eV, is 1% below ωB97M-V's vertical ionisation energy. Its peak is 11% above that on Hartree–Fock's levels, and its rate at kT = 3 eV is 28% above theirs."}, "in_ωB97M-V": {"dipole_moment_D": 5.13, "mean_polarisability_Å³": 7.0}, "atoms_in_ωB97X-D3(BJ)_Å": "Zr 0.000 0.000 0.000; O 1.274 -0.909 -0.714; H 0.525 1.807 0.050; H -0.396 -0.757 1.678", "run_times": ["ωB97X-D3(BJ) relaxations of a neutral species, with its vibrations, and its single points in four functionals and with spin–orbit coupling, and its ions at that structure, its Hartree–Fock orbitals and its dipole in small fields, in PySCF (4 atoms): 159 s on 4 vCPUs (AMD EPYC).", "ωB97X-D3(BJ) single points of a neutral and its cation, with the neutral's Hartree–Fock orbitals and G0W0 levels, in PySCF (4 atoms): 15 s on 4 vCPUs (Intel Xeon)."]}